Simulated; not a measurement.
{"material": "amorphous La₂O₃", "defect": "Sb in place of La", "method": "These results are calculated by density functional theory, in the hybrid HSE06 unless a key names another functional. The film is modelled by 6 periodic cells, with no surface, which were chosen from 9 for a low energy and a wide gap. First the learned potential PET-MAD-S 1.6 quenched them from the melt at about 400 K/ps, with springs to keep hot anions from pairing. r²SCAN then aged each by keeping whichever of over 100 local disturbances lowered it, and r²SCAN+rVV10 relaxed it to zero stress. Plain r²SCAN then relaxed its atoms once more. Each site is a random La atom of a cell. The film only relaxes about the defect, and isn't melted or annealed with it, so an impurity that was there during growth may be bonded otherwise. Our plane-wave PAW DFT code relaxed each charge at fixed volume and spin, first in r²SCAN (500 eV) from distorted starts and from the neighbouring charges' structures, and then in HSE06 (450 eV) from the best of those, at Γ. Spin–orbit coupling and zero-point motion are left out. Charged cells have Kumagai and Oba's correction, and vertical levels that of Gake et al., both in our own code, with the film's dielectric constants from perturbation theory in r²SCAN, at Γ in one to three of its cells.", "known_error": "In our tests, mostly on vacancies, H and main-group guests in oxides and nitrides, a site's thermodynamic level in HSE06 moved by 0.05 eV in VASP at the same structures (root mean square), by 0.2 in a cell four times as large, and by 0.2 with 60% more starts, which moved a mean of six sites by 0.1. Most hardly moved, and a few by 1 eV or more. Those starts moved HSE06's vertical levels by 0.4 eV, and formation energies in both HSE06 and r²SCAN by 0.2, apart from two sites in Si₃N₄. Where we compared them, HSE06's gaps of such cells lay from about 1.5 eV under measured ones (SiO₂ and AlN) to about 1 over (Nb₂O₅), so whether a level near an edge is in a real film's gap isn't settled.", "check_against_measurements": "In HSE06, eleven vertical levels in amorphous oxides were 0.9 eV from measured absorption, photoemission and detrapping energies (root mean square), which misses our bar of 0.6, though an absorption also has the attraction that these leave out. The error in a change was 1.2 eV, against 2.1 for predicting none. HSE06's thermodynamic levels in two silicate glasses failed against redox potentials in melts: under 80% of pairs were in order, and changes were worse than predicting none. A melt compensates each charge and these cells don't, and the errors follow the defect's charge, by about 1 eV for each unit.", "definitions": "A level is the Fermi level at which two relaxed charges are equal in energy, whatever barrier lies between them. A vertical level keeps the atoms of its first charge, and has no attraction between electron and hole. Each method's edges are its own highest filled and lowest empty levels of the same cell with nothing added. They can be tail states, and they and the film's own traps can lie on the miscoordinated atoms that a fast quench leaves. U is the level at which a charge gains an electron less that at which it loses one. It is given only at sites where every carrier is on or beside the defect, and the spin on the Sb changes in both steps with no bond between anions made or broken, so its mean needn't be the difference of the mean levels. A carrier counts as spread if under about half of it lies in a sphere of 15 atoms' volume. So small a cell can't hold a shallow, hydrogen-like state. A state with no unpaired electron is spin-restricted. Each method has its own state of each charge, which is the lowest that it found, except that one with a spread carrier has to be 0.7 eV lower to count, and one with a carrier trapped elsewhere 0.5 eV. Charges that weren't tried can be lower, as the film itself can trap further carriers. A bond is any contact within 0.45 Å of the covalent radii's sum that no third atom bridges at over 80°. Formation energies have the Fermi level at the method's own valence edge, and exchange atoms with rhombohedral Sb and double hcp La. They leave out what the glass itself gained, where undoing the defect shows a gain. If the Sb held all the change, its formal valence would be the charge plus 3. An atom's spin or share is that in its Voronoi cell.", "charges_tried": ["+2", "+1", "0", "−1"], "site": "6 of 6", "place_angstrom": [11.15, 10.33, 11.17], "bonds_of_the_La_that_was_there_in_r2scan": "O at 2.29, O at 2.38, O at 2.45, O at 2.47, O at 2.48, O at 2.59 Å", "the_host_cells_atoms_by_number_of_bonds_in_r2scan": {"La": {"5": 3, "6": 23, "7": 14, "8": 2}, "O": {"3": 3, "4": 44, "5": 16}}, "structure_before_relaxing_made_from_the_r2scan_host": {"lattice_angstrom": [[11.763, 0.133, 0.508], [0.148, 12.619, -0.641], [0.507, -0.644, 12.442]], "positions_angstrom": {"La1": [4.9, 6.65, 0.11], "La2": [3.25, 6.05, 3.95], "La3": [11.26, 0.66, 9.32], "La4": [10.27, 8.8, 2.62], "La5": [2.39, 3.33, 6.77], "La6": [8.41, 4.09, 10.87], "La7": [2.24, -0.14, 11.68], "La8": [8.56, 5.63, 2.0], "La9": [11.44, 1.19, 5.77], "La10": [7.39, 9.09, 0.15], "La11": [10.57, 4.49, 8.13], "La12": [5.77, 4.69, 7.75], "La13": [5.37, 11.52, 13.13], "La14": [9.02, 0.75, 11.76], "La15": [5.88, 3.0, 1.33], "La16": [10.83, 2.67, 1.48], "La17": [8.22, 11.24, 5.18], "La18": [4.63, 0.29, 8.05], "La19": [3.09, 0.0, 4.68], "La20": [10.42, 10.08, 7.62], "La21": [5.29, 2.91, 4.64], "La22": [7.67, 7.21, 9.2], "La23": [2.41, 2.78, 2.23], "La24": [2.46, 9.59, 0.31], "La25": [1.73, 9.49, 4.25], "La26": [8.2, 12.56, 1.99], "La27": [4.46, 2.84, 10.71], "La28": [0.79, 7.15, 7.1], "La29": [11.17, 6.83, 11.3], "La30": [8.42, 7.64, 5.76], "La31": [1.03, 3.37, 10.28], "La32": [7.15, 10.84, 9.11], "La33": [8.69, 2.94, 4.54], "La34": [11.38, 5.59, 4.7], "La35": [5.13, 8.79, 6.54], "La36": [3.19, 6.36, 9.71], "La37": [1.31, 6.09, 0.81], "La38": [11.7, 11.97, 2.15], "La39": [7.97, 1.79, 7.76], "La40": [2.54, 10.24, 7.99], "La41": [5.28, 9.07, 2.79], "O42": [1.47, 4.91, 2.9], "O43": [10.33, 1.34, 3.71], "O44": [7.55, 0.8, 4.77], "O45": [3.27, 7.17, 1.8], "O46": [4.41, 1.22, 3.04], "O47": [1.11, 7.24, 4.57], "O48": [9.79, 9.48, 5.41], "O49": [9.73, 9.42, 0.28], "O50": [0.74, 4.85, 6.16], "O51": [6.69, 0.79, 0.65], "O52": [1.86, 7.25, 11.5], "O53": [3.02, 7.94, 7.86], "O54": [6.02, 2.31, 9.01], "O55": [9.95, 2.95, 6.5], "O56": [3.56, 10.74, 2.41], "O57": [0.97, 1.09, 1.41], "O58": [6.95, 3.37, 6.25], "O59": [11.13, 8.57, 9.47], "O60": [6.77, 7.31, 1.73], "O61": [8.06, 9.31, 7.71], "O62": [3.36, 11.28, 6.01], "O63": [6.32, 3.8, 12.03], "O64": [1.75, 2.03, 4.67], "O65": [10.68, 6.77, 1.2], "O66": [4.11, 1.57, 6.24], "O67": [8.5, 3.43, 0.53], "O68": [10.13, 4.22, 3.13], "O69": [8.18, 4.81, 8.68], "O70": [12.67, 11.51, 9.62], "O71": [6.72, 9.39, 4.86], "O72": [3.74, 2.07, 0.28], "O73": [3.93, 10.87, 11.56], "O74": [0.88, 9.51, 6.49], "O75": [3.46, 4.86, 11.63], "O76": [0.66, 9.4, 2.09], "O77": [10.22, 12.44, 6.68], "O78": [3.91, 8.33, 4.59], "O79": [7.13, 3.88, 3.13], "O80": [4.99, 10.53, 8.24], "O81": [4.28, 4.15, 2.76], "O82": [9.38, 6.87, 3.82], "O83": [7.45, 9.13, 10.51], "O84": [1.0, 11.84, 3.81], "O85": [10.2, 6.61, 6.96], "O86": [9.74, 0.25, 0.97], "O87": [6.65, 10.83, 1.75], "O88": [8.63, 6.46, 11.32], "O89": [9.62, 11.54, 9.63], "O90": [4.85, 8.98, 0.29], "O91": [0.86, 3.81, 0.19], "O92": [3.5, 4.12, 8.79], "O93": [6.42, 6.92, 7.04], "O94": [0.72, 11.12, -0.45], "O95": [9.54, 11.03, 2.99], "O96": [9.22, 2.01, 9.71], "O97": [11.63, 1.48, 11.48], "O98": [3.16, 1.04, 9.76], "O99": [0.98, 5.73, 9.03], "O100": [10.74, 4.51, 10.67], "O101": [6.94, -0.33, 7.74], "O102": [5.66, 6.17, 9.94], "O103": [4.16, 4.63, 5.79], "O104": [12.28, 2.61, 8.56], "Sb105": [11.15, 10.33, 11.17]}}, "gap_in_hse06_ev": 4.62, "gap_in_r2scan_ev": 3.64, "levels": [{"charges": "+2/+1", "above_valence_edge_in_hse06_ev": 2.72, "below_conduction_edge_in_hse06_ev": 1.9, "above_valence_edge_in_r2scan_ev": 1.91}, {"charges": "+1/0", "above_valence_edge_in_hse06_ev": 1.24, "below_conduction_edge_in_hse06_ev": 3.38, "above_valence_edge_in_r2scan_ev": 0.55}, {"charges": "0/−1", "above_valence_edge_in_hse06_ev": 4.28, "below_conduction_edge_in_hse06_ev": 0.35, "above_valence_edge_in_r2scan_ev": 3.42}, {"charges": "+2/0", "above_valence_edge_in_hse06_ev": 1.98, "below_conduction_edge_in_hse06_ev": 2.64, "above_valence_edge_in_r2scan_ev": 1.23}], "vertical_levels": [{"from_charge": "+1", "to_charge": "+2", "above_valence_edge_in_hse06_ev": -0.06, "below_conduction_edge_in_hse06_ev": 4.69, "notes_on_hse06": ["Here it lies within the valence band."]}, {"from_charge": "+1", "to_charge": "0", "above_valence_edge_in_hse06_ev": 2.66, "below_conduction_edge_in_hse06_ev": 1.96}, {"from_charge": "0", "to_charge": "+1", "above_valence_edge_in_hse06_ev": -0.13, "below_conduction_edge_in_hse06_ev": 4.75, "notes_on_hse06": ["Here it lies within the valence band."]}, {"from_charge": "−1", "to_charge": "0", "above_valence_edge_in_hse06_ev": 1.51, "below_conduction_edge_in_hse06_ev": 3.12}], "u_by_charge_in_hse06_ev": {"+1": -1.48, "0": 3.03}, "gained_by_the_glass_itself_in_hse06_ev": 0.69, "gained_by_the_glass_itself_in_r2scan_ev": 0.62, "states_in_hse06": [{"charge": "+2", "unpaired_electrons": 0, "lowest_of_the_charges_tried_at_fermi_levels": "below 1.98 eV", "formation_energy_in_r2scan_ev": 2.34, "correction_included_in_hse06_ev": 0.11, "bonds_of_the_added_Sb": "O at 1.94, O at 1.97, O at 2.02, O at 2.04, O at 2.06, O at 2.07 Å", "other_minima": [{"uncorrected_energy_over_this_in_hse06_ev": 0.24, "unpaired_electrons": 0}], "unpaired_electrons_tried_in_either_method": [0], "starts": {"HSE06": 2, "r²SCAN": 15}, "largest_force_ev_per_angstrom": 0.031, "relaxed_positions_of_atoms_that_moved_over_0.15_angstrom": {"La1": [5.1, 6.74, 0.06], "La2": [3.33, 5.69, 3.99], "La3": [11.43, 1.09, 9.47], "La4": [10.47, 8.77, 3.08], "La6": [8.53, 4.22, 11.01], "La7": [2.32, 0.01, 11.67], "La8": [8.55, 5.83, 2.08], "La9": [11.37, 1.23, 5.56], "La10": [7.67, 9.16, 0.36], "La11": [10.36, 4.58, 8.11], "La12": [5.92, 4.73, 7.56], "La13": [5.51, 11.22, 13.47], "La14": [8.5, 0.7, 11.48], "La16": [10.72, 2.85, 1.26], "La17": [7.79, 11.03, 4.57], "La18": [4.71, -0.03, 8.11], "La19": [2.97, -0.16, 4.88], "La20": [10.41, 10.37, 7.4], "La21": [5.42, 2.48, 4.72], "La22": [7.4, 7.3, 9.47], "La23": [2.45, 2.51, 2.42], "La25": [1.76, 9.39, 4.01], "La26": [8.45, 12.64, 1.76], "La28": [0.94, 7.11, 6.83], "La29": [11.36, 7.37, 11.3], "La30": [8.43, 7.67, 5.97], "La31": [0.87, 3.94, 10.38], "La34": [11.37, 5.39, 4.64], "La35": [4.92, 8.7, 6.56], "La37": [1.37, 6.2, 0.97], "La38": [11.76, 11.94, 1.91], "La39": [8.08, 1.29, 7.85], "La40": [2.24, 10.16, 8.06], "La41": [5.2, 8.77, 2.88], "O42": [1.52, 4.66, 2.73], "O43": [10.16, 1.28, 3.44], "O44": [7.4, 0.85, 4.37], "O45": [3.44, 7.03, 1.79], "O46": [4.23, 0.94, 3.21], "O47": [0.56, 7.4, 3.63], "O48": [9.55, 9.62, 5.3], "O49": [9.66, 10.06, -0.63], "O50": [1.61, 5.22, 5.66], "O51": [6.6, 0.75, 0.86], "O54": [6.83, 0.62, 9.76], "O55": [10.37, 3.43, 6.04], "O56": [3.58, 10.55, 2.73], "O57": [0.82, 1.27, 1.27], "O58": [7.08, 2.97, 6.52], "O59": [11.69, 9.29, 9.59], "O60": [6.65, 7.22, 1.85], "O61": [8.47, 9.09, 7.95], "O62": [3.35, 11.13, 6.21], "O64": [1.71, 1.93, 4.86], "O65": [9.73, 7.76, 1.11], "O66": [4.12, 1.41, 6.37], "O67": [8.42, 3.24, 0.36], "O69": [8.07, 4.96, 8.8], "O70": [12.59, 11.81, 9.74], "O71": [6.58, 9.1, 4.92], "O72": [3.55, 2.31, 0.29], "O73": [3.73, 11.0, 12.09], "O74": [0.8, 9.49, 6.31], "O75": [3.02, 4.59, 11.5], "O76": [0.81, 9.57, 1.8], "O77": [10.41, 12.81, 6.8], "O78": [3.66, 8.03, 4.68], "O80": [5.0, 10.33, 8.33], "O81": [4.32, 3.81, 2.95], "O82": [9.34, 6.81, 3.97], "O83": [7.37, 9.27, 10.75], "O84": [0.91, 11.83, 3.68], "O85": [10.46, 6.48, 6.83], "O86": [9.85, 0.25, 0.35], "O87": [6.84, 10.73, 2.18], "O88": [7.93, 6.46, 11.58], "O89": [9.85, 11.54, 9.59], "O90": [4.91, 9.17, 0.51], "O91": [-0.33, 4.89, 0.08], "O92": [3.87, 4.13, 8.68], "O94": [0.51, 11.1, -0.87], "O95": [9.71, 10.96, 2.66], "O96": [9.36, 2.2, 9.69], "O97": [12.24, 1.9, 11.51], "O98": [3.45, 0.91, 9.76], "O99": [0.99, 5.95, 8.78], "O100": [10.54, 5.21, 10.51], "O101": [7.04, -0.7, 7.3], "O102": [5.39, 6.48, 10.14], "O103": [4.45, 4.4, 5.76], "O104": [12.28, 3.03, 8.6], "Sb105": [11.22, 10.76, 10.89]}}, {"charge": "+1", "unpaired_electrons": 1, "carriers": "on or beside the defect", "formation_energy_in_r2scan_ev": 4.25, "correction_included_in_hse06_ev": 0.07, "bonds_of_the_added_Sb": "O at 1.93, O at 1.95, O at 2.00, O at 2.06 Å", "atoms_with_most_spin": [{"atom": "Sb105", "spin": 0.37}, {"atom": "O83", "spin": 0.24, "from_the_added_atom_angstrom": 2.0, "bonds": "Sb at 2.00, La at 2.45, La at 2.50 Å"}, {"atom": "O94", "spin": 0.24, "from_the_added_atom_angstrom": 2.1, "bonds": "Sb at 2.06, La at 2.51, La at 2.56, La at 2.65 Å"}], "other_minima": [{"uncorrected_energy_over_this_in_hse06_ev": 0.2, "unpaired_electrons": 1}, {"uncorrected_energy_over_this_in_hse06_ev": 1.02, "unpaired_electrons": 1, "carriers": "some trapped elsewhere in the film"}], "unpaired_electrons_tried_in_either_method": [1], "starts": {"HSE06": 3, "r²SCAN": 25}, "largest_force_ev_per_angstrom": 0.032, "relaxed_positions_of_atoms_that_moved_over_0.15_angstrom": {"La1": [5.24, 6.92, -0.07], "La2": [3.33, 5.7, 4.09], "La3": [11.4, 0.89, 9.66], "La4": [10.44, 8.85, 2.91], "La6": [8.28, 3.91, 10.78], "La7": [2.48, 0.2, 11.69], "La8": [8.42, 5.77, 2.08], "La9": [11.41, 0.9, 5.97], "La10": [7.8, 9.36, 0.38], "La13": [5.64, 11.27, 13.19], "La14": [8.6, 0.4, 11.87], "La15": [5.84, 3.19, 1.4], "La16": [10.68, 3.0, 1.11], "La17": [7.74, 11.32, 5.12], "La18": [4.55, -0.04, 8.06], "La19": [3.02, -0.18, 4.73], "La20": [10.53, 10.41, 7.03], "La21": [5.43, 2.56, 4.7], "La23": [2.43, 2.53, 2.47], "La24": [2.68, 9.51, 0.32], "La25": [1.85, 9.31, 3.77], "La26": [8.36, 12.61, 2.06], "La27": [4.55, 3.0, 10.64], "La28": [0.86, 7.15, 6.93], "La29": [11.14, 6.69, 11.47], "La31": [1.14, 3.8, 10.16], "La32": [7.26, 10.66, 9.05], "La34": [11.42, 5.57, 4.49], "La35": [4.88, 8.69, 6.61], "La36": [3.14, 6.49, 9.65], "La37": [1.53, 6.22, 0.88], "La38": [11.73, 12.12, 1.94], "La40": [2.03, 10.36, 7.67], "La41": [5.36, 8.93, 2.91], "O42": [1.57, 4.7, 2.68], "O43": [10.17, 0.93, 3.89], "O44": [7.31, 0.84, 4.75], "O45": [3.46, 7.46, 1.55], "O46": [4.22, 0.97, 3.14], "O47": [0.58, 7.36, 3.19], "O48": [9.48, 9.68, 5.03], "O49": [6.97, 11.53, -1.11], "O50": [1.5, 5.24, 5.64], "O51": [6.66, 1.05, 1.28], "O53": [2.88, 8.06, 7.83], "O54": [6.44, 2.86, 9.25], "O56": [3.63, 10.5, 2.55], "O57": [0.77, 1.4, 1.24], "O58": [7.06, 3.26, 6.3], "O59": [11.76, 9.26, 8.94], "O60": [6.68, 7.31, 1.85], "O61": [8.44, 9.13, 7.84], "O62": [3.59, 11.0, 5.99], "O63": [6.25, 3.99, 12.07], "O64": [1.69, 1.89, 4.79], "O65": [9.58, 7.75, 1.09], "O66": [4.1, 1.4, 6.31], "O67": [8.38, 3.43, 0.35], "O69": [8.25, 5.13, 8.62], "O70": [12.31, 12.16, 7.33], "O71": [6.56, 9.28, 5.06], "O72": [3.64, 2.32, 0.26], "O73": [3.51, 11.01, 12.17], "O74": [0.84, 9.28, 5.89], "O75": [3.17, 4.76, 11.47], "O76": [0.78, 9.73, 1.6], "O77": [9.59, 12.4, 6.28], "O78": [3.76, 8.0, 4.58], "O80": [5.13, 10.34, 8.37], "O81": [4.29, 3.91, 2.99], "O83": [9.86, 8.77, 10.94], "O84": [0.94, 11.72, 3.59], "O85": [10.45, 6.48, 6.66], "O86": [9.71, 0.75, 0.87], "O87": [6.81, 10.82, 2.23], "O88": [8.03, 6.51, 11.44], "O89": [9.96, 11.45, 9.54], "O90": [5.27, 9.36, 0.27], "O91": [-0.28, 5.18, -0.19], "O94": [0.49, 12.0, -2.72], "O95": [9.69, 10.75, 1.77], "O96": [9.19, 1.78, 9.85], "O97": [12.38, 1.88, 11.51], "O98": [3.5, 1.01, 9.76], "O99": [0.85, 5.93, 8.88], "O100": [10.51, 4.7, 10.39], "O101": [6.84, -0.35, 7.93], "O102": [5.49, 6.51, 9.94], "O103": [4.34, 4.41, 5.79], "O104": [12.28, 2.86, 8.59], "Sb105": [11.15, 10.23, 10.49]}}, {"charge": "0", "unpaired_electrons": 0, "carriers": "on or beside the defect", "lowest_of_the_charges_tried_at_fermi_levels": "above 1.98 eV and below 4.28 eV", "formation_energy_in_r2scan_ev": 4.8, "bonds_of_the_added_Sb": "O at 1.95, O at 1.98, O at 2.03 Å", "other_minima": [{"uncorrected_energy_over_this_in_hse06_ev": 0.08, "unpaired_electrons": 0}], "unpaired_electrons_tried_in_either_method": [0, 2], "starts": {"HSE06": 2, "r²SCAN": 53}, "largest_force_ev_per_angstrom": 0.033, "relaxed_positions_of_atoms_that_moved_over_0.15_angstrom": {"La1": [5.22, 6.89, -0.06], "La2": [3.32, 5.68, 4.11], "La3": [11.46, 0.81, 9.68], "La4": [10.41, 8.85, 2.89], "La6": [8.28, 3.9, 10.8], "La7": [2.46, 0.18, 11.65], "La8": [8.4, 5.76, 2.07], "La9": [11.4, 0.88, 5.95], "La10": [7.76, 9.38, 0.33], "La13": [5.62, 11.27, 13.22], "La14": [8.63, 0.39, 11.88], "La15": [5.83, 3.17, 1.42], "La16": [10.69, 3.01, 1.13], "La17": [7.72, 11.32, 5.14], "La18": [4.56, -0.07, 8.1], "La19": [3.01, -0.2, 4.76], "La20": [10.52, 10.4, 7.02], "La21": [5.42, 2.54, 4.73], "La23": [2.43, 2.51, 2.46], "La24": [2.66, 9.5, 0.31], "La25": [1.83, 9.29, 3.75], "La26": [8.34, 12.6, 2.07], "La27": [4.56, 3.01, 10.67], "La28": [0.85, 7.15, 6.94], "La29": [11.1, 6.67, 11.46], "La31": [1.13, 3.8, 10.16], "La32": [7.33, 10.64, 9.07], "La34": [11.4, 5.57, 4.49], "La35": [4.87, 8.69, 6.63], "La36": [3.13, 6.48, 9.66], "La37": [1.5, 6.23, 0.89], "La38": [11.7, 12.12, 1.9], "La40": [1.99, 10.37, 7.69], "La41": [5.34, 8.91, 2.92], "O42": [1.56, 4.69, 2.68], "O43": [10.14, 0.91, 3.89], "O44": [7.28, 0.83, 4.75], "O45": [3.43, 7.47, 1.56], "O46": [4.21, 0.95, 3.16], "O47": [0.55, 7.35, 3.16], "O48": [9.46, 9.68, 5.0], "O49": [7.02, 11.49, -1.06], "O50": [1.49, 5.23, 5.65], "O51": [6.65, 1.04, 1.28], "O53": [2.88, 8.03, 7.84], "O54": [6.46, 2.89, 9.27], "O56": [3.62, 10.49, 2.55], "O57": [0.76, 1.38, 1.25], "O58": [7.06, 3.25, 6.33], "O59": [11.74, 9.25, 8.94], "O60": [6.62, 7.24, 1.89], "O61": [8.44, 9.14, 7.78], "O62": [3.61, 10.99, 6.01], "O63": [6.25, 3.97, 12.1], "O64": [1.69, 1.89, 4.81], "O65": [9.54, 7.77, 1.06], "O66": [4.09, 1.38, 6.34], "O67": [8.39, 3.44, 0.38], "O69": [8.27, 5.13, 8.64], "O70": [12.29, 12.16, 7.23], "O71": [6.55, 9.26, 5.06], "O72": [3.66, 2.34, 0.31], "O73": [3.51, 11.01, 12.18], "O74": [0.8, 9.25, 5.85], "O75": [3.18, 4.76, 11.5], "O76": [0.76, 9.72, 1.59], "O77": [9.56, 12.39, 6.26], "O78": [3.74, 7.98, 4.58], "O80": [5.19, 10.31, 8.39], "O81": [4.28, 3.89, 3.03], "O83": [9.62, 8.62, 10.72], "O84": [0.94, 11.72, 3.56], "O85": [10.44, 6.46, 6.65], "O86": [9.71, 0.78, 0.91], "O87": [6.77, 10.81, 2.24], "O88": [8.0, 6.38, 11.48], "O89": [9.95, 11.4, 9.53], "O90": [5.28, 9.33, 0.26], "O91": [-0.31, 5.2, -0.18], "O94": [0.73, 12.22, -2.96], "O95": [9.65, 10.74, 1.74], "O96": [9.19, 1.74, 9.88], "O97": [12.39, 1.9, 11.53], "O98": [3.6, 1.04, 9.81], "O99": [0.83, 5.93, 8.89], "O100": [10.51, 4.69, 10.4], "O101": [6.84, -0.35, 7.97], "O102": [5.49, 6.51, 9.95], "O103": [4.34, 4.41, 5.82], "O104": [12.3, 2.85, 8.61], "Sb105": [11.02, 10.08, 10.56]}}, {"charge": "−1", "unpaired_electrons": 1, "carriers": "on or beside the defect", "lowest_of_the_charges_tried_at_fermi_levels": "above 4.28 eV", "formation_energy_in_r2scan_ev": 8.23, "correction_included_in_hse06_ev": 0.09, "bonds_of_the_added_Sb": "O at 1.96, O at 2.00 Å", "atoms_with_most_spin": [{"atom": "Sb105", "spin": 0.61}], "other_minima": [{"uncorrected_energy_over_this_in_hse06_ev": -0.42, "unpaired_electrons": 1, "carriers": "some trapped elsewhere in the film"}], "unpaired_electrons_tried_in_either_method": [1], "starts": {"HSE06": 2, "r²SCAN": 43}, "largest_force_ev_per_angstrom": 0.018, "relaxed_positions_of_atoms_that_moved_over_0.15_angstrom": {"La1": [5.14, 6.79, 0.04], "La2": [3.29, 5.67, 4.1], "La3": [11.43, 0.84, 9.67], "La4": [10.44, 8.74, 3.0], "La6": [8.46, 4.2, 10.99], "La7": [2.4, 0.15, 11.65], "La8": [8.41, 5.69, 2.23], "La9": [11.43, 1.01, 5.84], "La10": [7.77, 9.15, 0.37], "La11": [10.33, 4.39, 8.15], "La12": [5.94, 4.81, 7.54], "La13": [5.46, 11.17, 13.44], "La14": [8.48, 0.78, 11.51], "La16": [10.66, 2.84, 1.21], "La17": [7.68, 11.3, 4.75], "La18": [4.57, 0.04, 8.21], "La19": [2.99, -0.21, 4.88], "La20": [10.37, 10.6, 7.04], "La21": [5.42, 2.49, 4.74], "La22": [7.56, 7.4, 9.5], "La23": [2.42, 2.45, 2.49], "La24": [2.66, 9.39, 0.38], "La25": [1.81, 9.21, 3.88], "La26": [8.44, 12.57, 1.7], "La27": [4.63, 2.84, 10.69], "La29": [11.37, 6.72, 11.6], "La30": [8.36, 7.75, 5.93], "La31": [1.15, 3.72, 10.25], "La33": [8.75, 2.73, 4.54], "La34": [11.33, 5.37, 4.67], "La35": [4.85, 8.85, 6.65], "La37": [1.52, 6.05, 0.99], "La38": [11.85, 11.98, 1.91], "La39": [8.0, 1.31, 7.96], "La40": [1.93, 10.38, 7.68], "La41": [5.31, 8.81, 2.96], "O42": [1.52, 4.57, 2.79], "O43": [10.18, 1.0, 3.57], "O44": [7.23, 0.86, 4.27], "O45": [3.43, 7.22, 1.77], "O46": [4.22, 0.89, 3.19], "O47": [0.55, 7.25, 3.32], "O48": [9.46, 9.67, 5.03], "O49": [9.49, 9.08, -1.42], "O50": [1.56, 5.27, 5.73], "O51": [6.54, 0.71, 0.81], "O52": [1.96, 7.15, 11.56], "O53": [2.86, 8.07, 7.86], "O54": [6.42, 1.13, 9.77], "O55": [10.41, 3.25, 6.09], "O56": [3.63, 10.5, 2.72], "O57": [0.78, 1.32, 1.24], "O58": [7.09, 3.03, 6.48], "O59": [11.61, 9.41, 8.94], "O60": [6.63, 7.21, 1.9], "O61": [8.39, 9.23, 7.84], "O62": [3.54, 10.98, 6.03], "O64": [1.76, 1.93, 4.84], "O65": [9.62, 7.6, 1.19], "O66": [4.07, 1.41, 6.39], "O67": [8.34, 3.42, 0.4], "O69": [8.02, 5.03, 8.81], "O70": [12.2, 12.27, 7.16], "O71": [6.55, 9.21, 5.01], "O72": [3.64, 2.29, 0.29], "O73": [3.29, 10.96, 12.37], "O74": [0.69, 9.28, 5.9], "O75": [3.19, 4.58, 11.5], "O76": [0.79, 9.57, 1.72], "O77": [9.51, 12.61, 5.88], "O78": [3.72, 7.97, 4.67], "O80": [4.99, 10.48, 8.44], "O81": [4.29, 3.81, 2.96], "O82": [9.3, 6.77, 4.02], "O83": [7.41, 9.41, 10.79], "O84": [0.94, 11.78, 3.54], "O85": [10.4, 6.38, 6.84], "O86": [9.56, 0.81, 0.53], "O87": [6.81, 10.76, 2.19], "O88": [7.91, 6.43, 11.61], "O89": [9.33, 12.11, 8.88], "O90": [5.04, 9.25, 0.5], "O91": [-0.22, 5.01, -0.1], "O92": [3.89, 4.21, 8.66], "O93": [6.39, 7.04, 7.16], "O94": [0.71, 12.25, -2.98], "O95": [9.77, 10.7, 1.78], "O96": [9.35, 2.33, 9.63], "O97": [12.31, 1.84, 11.58], "O98": [3.27, 1.26, 9.75], "O99": [1.04, 5.88, 8.93], "O100": [10.59, 4.89, 10.48], "O101": [6.69, -0.58, 7.37], "O102": [5.46, 6.62, 10.14], "O103": [4.42, 4.41, 5.76], "O104": [12.28, 2.87, 8.63], "Sb105": [11.16, 10.05, 10.74]}}]}